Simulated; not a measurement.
{"formula": "C4H6N6O5", "space_group": "P2_1", "property": "spin–orbit splittings at the band edges", "method": {"name": "r²SCAN with spin–orbit coupling", "program": "dft", "known_error": "In our tests on 11 semiconductors with no atom heavier than tellurium, r²SCAN's split-off energies were typically 5% under the measured ones (in Carrier and Wei, arXiv:cond-mat/0403409), while its gaps are usually too narrow, and its spin splittings have had only one test against measurement (Sakano et al., arXiv:1205.3005)."}, "notes": ["The bands, and so the gap, were made self-consistent with spin–orbit coupling, with no atom moved.", "Coordinates of k are in the reciprocal axes of the conventional cell.", "The remaining notes are on the crystal's structure and ground state.", "In a crystal of molecules, the gap in r²SCAN+rVV10 was typically 35 to 45% narrower than by G₀W₀ in our tests."], "values": {"r²SCAN_gap_without_the_coupling_eV": 2.39, "r²SCAN_gap_with_the_coupling_eV": 2.39, "valence_top_at": "zone-boundary point k = (0.5, 0, 0)", "conduction_bottom_at": "Γ", "valence_spin_splitting_meV": 0, "valence_spin_splitting_coefficient_α_eV_Å": "under 0.05", "conduction_spin_splitting_meV": 0, "conduction_spin_splitting_coefficient_α_eV_Å": "under 0.05"}, "structure": {"cell": {"a": 6.523, "b": 5.379, "c": 11.363, "beta": 96.71}, "sites": [["C", "2a", 0.029, 0, 0.1525], ["C", "2a", 0.0387, 0.8809, 0.7229], ["C", "2a", 0.2543, 0.7143, 0.8992], ["C", "2a", 0.3465, 0.994, 0.6125], ["H", "2a", 0.1191, 0.3637, 0.3184], ["H", "2a", 0.0695, 0.07, 0.753], ["H", "2a", 0.3055, 0.0797, 0.526], ["H", "2a", 0.3695, 0.4223, 0.0158], ["H", "2a", 0.3658, 0.1339, 0.6818], ["H", "2a", 0.4897, 0.8916, 0.6123], ["O", "2a", 0.0193, 0.4708, 0.6038], ["O", "2a", 0.2659, 0.577, 0.4991], ["O", "2a", 0.2866, 0.7163, 0.1905], ["O", "2a", 0.3455, 0.0999, 0.2461], ["O", "2a", 0.3862, 0.8768, 0.9063], ["N", "2a", 0.0765, 0.3614, 0.9264], ["N", "2a", 0.0673, 0.7176, 0.8259], ["N", "2a", 0.1554, 0.615, 0.5773], ["N", "2a", 0.185, 0.8257, 0.6407], ["N", "2a", 0.2349, 0.9332, 0.2003], ["N", "2a", 0.2515, 0.4905, 0.9564]], "relaxed_in": "r²SCAN+rVV10", "starting_structure": "a measured one from the Crystallography Open Database"}, "ground_state": {"method": "r²SCAN+rVV10", "program": "dft", "energy_above_hull_meV_per_atom": 520, "magnetic_order": "none"}, "notes_on_the_results": {"notes": ["Without the coupling, neither edge is a threefold level that lies clear of the other bands, so no split-off energy is given.", "Spins at the valence edge: the band's two branches lie within 1 meV of each other. Near the zone-boundary point k = (0.5, 0, 0) they have no splitting that is linear in k, or one with a coefficient under 0.05 eV Å.", "Spins at the conduction edge: the band's two branches lie within 1 meV of each other. Near Γ they have no splitting that is linear in k, or one with a coefficient under 0.05 eV Å.", "The remaining notes are on the crystal's structure and ground state.", "Its volume ends 6% smaller than in the measured structure from which it began. The calculation leaves out thermal and zero-point expansion."]}, "run_times": {"this_property": ["r²SCAN single point (42 atoms, 24 k-points): 13 s on 4 vCPUs (AMD EPYC).", "r²SCAN single point (42 atoms, 108 k-points): 14 s on 16 vCPUs (AMD EPYC).", "r²SCAN single point with band energies, 2 runs (42 atoms, 24 k-points): 9 s (bands at 15 k-points) and 31 s (bands at 69 k-points) on 16 vCPUs.", "r²SCAN+SOC single point with band energies (42 atoms, 24 k-points, with a search for the band edges over many further k-points): 2.0 min on 16 vCPUs (Intel Xeon).", "Together these used 47 vCPU-minutes."]}}